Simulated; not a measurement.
{"material": "amorphous Sr₀.₈Al₀.₂O₁.₁ on 4H-SiC", "family": "amorphous insulators on GaN and silicon carbide", "design": {"channel": "4H-SiC", "host": "Sr", "guest": "Al", "share": 0.2, "nitrogen": 0}, "what": "one periodic stack of amorphous Sr₀.₈Al₀.₂O₁.₁ and 4H-SiC(0001), with two interfaces", "formula": "Al10Sr40C120H24O67Si120", "method": "Quenched from the melt with the learned potential PET-MAD, and partly relaxed in r²SCAN with the channel's inner planes held. The barriers use this stack's line-up, HSE06 edges for the channel, and dielectric-dependent PBE0 edges for the vibrating glass. The channel is two mirrored halves, whose backs are capped with hydrogen and face each other across a gap.", "check_against_measurements": {"summary": "Barriers for holes were compared with 18 photoemission values from three groups, mostly of simple oxides on GaN. A change of insulator within one group's values was 0.63 eV off, against 1.03 eV for predicting no change, but among the metal oxides alone it was hardly better than predicting no change. Barriers for electrons failed the same check (1.6 eV off, no better than no change), and oxynitrides, the interface's own dipole and the other properties are unchecked.", "properties": {"barrier for holes": {"bar": "missed, with an error in a change of 0.63 eV, where 0.5 was allowed and predicting no change gives 1.03", "least_change_taken_as_resolved": "0.65 eV"}}, "failed": {"barrier for electrons": "an error in a change of 1.63 eV, against a bar of 0.50 and 1.60 for predicting no change"}}, "known_limit": "Against 12 measured cases on GaN and SiC, ten of this method's conduction edges were within about 0.8 eV, as often high as low. MgO's was about 3 eV too low, and that of an oxide of Al and Ti 1.5 eV too high. So a change in the barrier for electrons between insulators was no better than predicting none.", "caveats": ["By our own rule, a cell is partly crystallised if its cations' strongest Bragg peak is over half a perfect crystal's. Glassy ones have 0.15 to 0.4 of it, and some lie between.", "The hybrid's gaps of these glasses can miss those of real films by about 2 eV either way. Silica's is 9.9 eV against a measured 8.9 (Afanas'ev and Stesmans, 2000), and MgO's barriers on GaN are 2.3 eV for holes and 0.1 for electrons, against a measured 1.2 and 2.8 (Supardan and colleagues, 2019)."], "quench_ps": 13.8, "partly_crystallised": false, "strongest_bragg_peak_of_the_cations": 0.325, "barriers_ev": {"electrons": -1.126, "holes": 2.96}, "r2scan_gap_at_one_k_point_ev": 0.803, "largest_force_left_ev_angstrom": 0.186, "structure_from_learned_potential": {"lattice_angstrom": [[9.228, 5.328, 0.0], [-9.228, 5.328, 0.0], [0.0, 0.0, 52.637]], "sites_fractional": [["Si", 0.0068, 0.5044, 0.5196], ["Si", 0.172, 0.8355, 0.5183], ["Si", 0.0025, 0.997, 0.5214], ["Si", 0.1626, 0.3291, 0.5215], ["Si", 0.3399, 0.6744, 0.5234], ["Si", 0.3323, 0.17, 0.5207], ["Si", 0.5065, 0.4993, 0.5232], ["Si", 0.6692, 0.8338, 0.5209], ["Si", 0.5005, 0.0099, 0.5219], ["Si", 0.6803, 0.3388, 0.5207], ["Si", 0.8387, 0.6676, 0.5181], ["Si", 0.8322, 0.1633, 0.5227], ["C", 0.1738, 0.6687, 0.5081], ["C", 0.3348, 0.0045, 0.5082], ["C", 0.1657, 0.1665, 0.5085], ["C", 0.3365, 0.5012, 0.5113], ["C", 0.5029, 0.8394, 0.5099], ["C", 0.5061, 0.3347, 0.5098], ["C", 0.6682, 0.6657, 0.5089], ["C", 0.8365, 0.0004, 0.5093], ["C", 0.6706, 0.1683, 0.509], ["C", 0.8404, 0.5029, 0.5072], ["C", 0.0039, 0.8347, 0.5074], ["C", 0.9985, 0.3326, 0.5094], ["Si", 0.1684, 0.6667, 0.4726], ["Si", 0.334, 0.0011, 0.4727], ["Si", 0.1662, 0.1666, 0.473], ["Si", 0.3342, 0.5004, 0.4741], ["Si", 0.5001, 0.8345, 0.4736], ["Si", 0.501, 0.3338, 0.4735], ["Si", 0.666, 0.666, 0.473], ["Si", 0.8339, 0.0005, 0.4734], ["Si", 0.6674, 0.1665, 0.4732], ["Si", 0.8343, 0.5, 0.4721], ["Si", 0.0006, 0.8341, 0.4722], ["Si", 0.9991, 0.3326, 0.4733], ["C", 0.1667, 0.5, 0.4609], ["C", 0.3333, 0.8333, 0.4609], ["C", 0.1667, 1.0, 0.4609], ["C", 0.3333, 0.3333, 0.4609], ["C", 0.5, 0.6667, 0.4609], ["C", 0.5, 0.1667, 0.4609], ["C", 0.6667, 0.5, 0.4609], ["C", 0.8333, 0.8333, 0.4609], ["C", 0.6667, 1.0, 0.4609], ["C", 0.8333, 0.3333, 0.4609], ["C", 0.0, 0.6667, 0.4609], ["C", 0.0, 0.1667, 0.4609], ["Si", 0.1667, 0.5, 0.425], ["Si", 0.3333, 0.8333, 0.425], ["Si", 0.1667, 1.0, 0.425], ["Si", 0.3333, 0.3333, 0.425], ["Si", 0.5, 0.6667, 0.425], ["Si", 0.5, 0.1667, 0.425], ["Si", 0.6667, 0.5, 0.425], ["Si", 0.8333, 0.8333, 0.425], ["Si", 0.6667, 1.0, 0.425], ["Si", 0.8333, 0.3333, 0.425], ["Si", 0.0, 0.6667, 0.425], ["Si", 0.0, 0.1667, 0.425], ["C", 0.1667, 0.6667, 0.413], ["C", 0.3333, 0.0, 0.413], ["C", 0.1667, 0.1667, 0.413], ["C", 0.3333, 0.5, 0.413], ["C", 0.5, 0.8333, 0.413], ["C", 0.5, 0.3333, 0.413], ["C", 0.6667, 0.6667, 0.413], ["C", 0.8333, 0.0, 0.413], ["C", 0.6667, 0.1667, 0.413], ["C", 0.8333, 0.5, 0.413], ["C", 0.0, 0.8333, 0.413], ["C", 0.0, 0.3333, 0.413], ["Si", 0.1667, 0.6667, 0.3771], ["Si", 0.3333, 0.0, 0.3771], ["Si", 0.1667, 0.1667, 0.3771], ["Si", 0.3333, 0.5, 0.3771], ["Si", 0.5, 0.8333, 0.3771], ["Si", 0.5, 0.3333, 0.3771], ["Si", 0.6667, 0.6667, 0.3771], ["Si", 0.8333, 0.0, 0.3771], ["Si", 0.6667, 0.1667, 0.3771], ["Si", 0.8333, 0.5, 0.3771], ["Si", 0.0, 0.8333, 0.3771], ["Si", 0.0, 0.3333, 0.3771], ["C", 1.0, 0.5, 0.3653], ["C", 0.1667, 0.8333, 0.3653], ["C", 0.0, 0.0, 0.3653], ["C", 0.1667, 0.3333, 0.3653], ["C", 0.3333, 0.6667, 0.3653], ["C", 0.3333, 0.1667, 0.3653], ["C", 0.5, 0.5, 0.3653], ["C", 0.6667, 0.8333, 0.3653], ["C", 0.5, 1.0, 0.3653], ["C", 0.6667, 0.3333, 0.3653], ["C", 0.8333, 0.6667, 0.3653], ["C", 0.8333, 0.1667, 0.3653], ["Si", 1.0, 0.5, 0.3293], ["Si", 0.1667, 0.8333, 0.3293], ["Si", 0.0, 0.0, 0.3293], ["Si", 0.1667, 0.3333, 0.3293], ["Si", 0.3333, 0.6667, 0.3293], ["Si", 0.3333, 0.1667, 0.3293], ["Si", 0.5, 0.5, 0.3293], ["Si", 0.6667, 0.8333, 0.3293], ["Si", 0.5, 1.0, 0.3293], ["Si", 0.6667, 0.3333, 0.3293], ["Si", 0.8333, 0.6667, 0.3293], ["Si", 0.8333, 0.1667, 0.3293], ["C", 0.1667, 0.6667, 0.3173], ["C", 0.3333, 0.0, 0.3173], ["C", 0.1667, 0.1667, 0.3173], ["C", 0.3333, 0.5, 0.3173], ["C", 0.5, 0.8333, 0.3173], ["C", 0.5, 0.3333, 0.3173], ["C", 0.6667, 0.6667, 0.3173], ["C", 0.8333, 0.0, 0.3173], ["C", 0.6667, 0.1667, 0.3173], ["C", 0.8333, 0.5, 0.3173], ["C", 0.0, 0.8333, 0.3173], ["C", 0.0, 0.3333, 0.3173], ["H", 0.1667, 0.6667, 0.297], ["H", 0.3333, 0.0, 0.297], ["H", 0.1667, 0.1667, 0.297], ["H", 0.3333, 0.5, 0.297], ["H", 0.5, 0.8333, 0.297], ["H", 0.5, 0.3333, 0.297], ["H", 0.6667, 0.6667, 0.297], ["H", 0.8333, 0.0, 0.297], ["H", 0.6667, 0.1667, 0.297], ["H", 0.8333, 0.5, 0.297], ["H", 0.0, 0.8333, 0.297], ["H", 0.0, 0.3333, 0.297], ["Si", 0.9997, 0.5009, 0.999], ["Si", 0.1641, 0.8328, 0.0017], ["Si", 0.0028, 0.0023, 0.9984], ["Si", 0.1681, 0.34, 0.999], ["Si", 0.3294, 0.6693, 0.9988], ["Si", 0.3337, 0.1645, 0.0005], ["Si", 0.4996, 0.5022, 0.9981], ["Si", 0.6644, 0.8356, 0.9982], ["Si", 0.4953, 0.9977, 0.0003], ["Si", 0.6671, 0.334, 0.0072], ["Si", 0.8298, 0.6691, 0.9974], ["Si", 0.8384, 0.169, 0.9985], ["C", 0.1633, 0.6659, 0.0125], ["C", 0.3326, 0.0002, 0.0132], ["C", 0.1692, 0.1703, 0.0113], ["C", 0.3352, 0.5037, 0.0114], ["C", 0.499, 0.8351, 0.0117], ["C", 0.4992, 0.3341, 0.0118], ["C", 0.6652, 0.668, 0.0108], ["C", 0.8339, 0.001, 0.011], ["C", 0.6665, 0.1654, 0.0114], ["C", 0.8325, 0.5029, 0.0115], ["C", 0.9963, 0.8325, 0.0116], ["C", 0.9998, 0.3353, 0.0118], ["Si", 0.1663, 0.666, 0.0478], ["Si", 0.3328, 0.9995, 0.0484], ["Si", 0.1665, 0.167, 0.0473], ["Si", 0.3339, 0.5012, 0.0472], ["Si", 0.4996, 0.833, 0.0474], ["Si", 0.499, 0.3339, 0.0484], ["Si", 0.6665, 0.6677, 0.0469], ["Si", 0.8338, 0.0, 0.047], ["Si", 0.667, 0.1654, 0.0483], ["Si", 0.8343, 0.5019, 0.0481], ["Si", 0.9984, 0.8332, 0.0474], ["Si", 0.0006, 0.3337, 0.0474], ["C", 0.1667, 0.5, 0.0597], ["C", 0.3333, 0.8333, 0.0597], ["C", 0.1667, 1.0, 0.0597], ["C", 0.3333, 0.3333, 0.0597], ["C", 0.5, 0.6667, 0.0597], ["C", 0.5, 0.1667, 0.0597], ["C", 0.6667, 0.5, 0.0597], ["C", 0.8333, 0.8333, 0.0597], ["C", 0.6667, 1.0, 0.0597], ["C", 0.8333, 0.3333, 0.0597], ["C", 0.0, 0.6667, 0.0597], ["C", 0.0, 0.1667, 0.0597], ["Si", 0.1667, 0.5, 0.0957], ["Si", 0.3333, 0.8333, 0.0957], ["Si", 0.1667, 1.0, 0.0957], ["Si", 0.3333, 0.3333, 0.0957], ["Si", 0.5, 0.6667, 0.0957], ["Si", 0.5, 0.1667, 0.0957], ["Si", 0.6667, 0.5, 0.0957], ["Si", 0.8333, 0.8333, 0.0957], ["Si", 0.6667, 1.0, 0.0957], ["Si", 0.8333, 0.3333, 0.0957], ["Si", 0.0, 0.6667, 0.0957], ["Si", 0.0, 0.1667, 0.0957], ["C", 0.1667, 0.6667, 0.1077], ["C", 0.3333, 0.0, 0.1077], ["C", 0.1667, 0.1667, 0.1077], ["C", 0.3333, 0.5, 0.1077], ["C", 0.5, 0.8333, 0.1077], ["C", 0.5, 0.3333, 0.1077], ["C", 0.6667, 0.6667, 0.1077], ["C", 0.8333, 0.0, 0.1077], ["C", 0.6667, 0.1667, 0.1077], ["C", 0.8333, 0.5, 0.1077], ["C", 0.0, 0.8333, 0.1077], ["C", 0.0, 0.3333, 0.1077], ["Si", 0.1667, 0.6667, 0.1435], ["Si", 0.3333, 0.0, 0.1435], ["Si", 0.1667, 0.1667, 0.1435], ["Si", 0.3333, 0.5, 0.1435], ["Si", 0.5, 0.8333, 0.1435], ["Si", 0.5, 0.3333, 0.1435], ["Si", 0.6667, 0.6667, 0.1435], ["Si", 0.8333, 0.0, 0.1435], ["Si", 0.6667, 0.1667, 0.1435], ["Si", 0.8333, 0.5, 0.1435], ["Si", 0.0, 0.8333, 0.1435], ["Si", 0.0, 0.3333, 0.1435], ["C", 1.0, 0.5, 0.1554], ["C", 0.1667, 0.8333, 0.1554], ["C", 0.0, 0.0, 0.1554], ["C", 0.1667, 0.3333, 0.1554], ["C", 0.3333, 0.6667, 0.1554], ["C", 0.3333, 0.1667, 0.1554], ["C", 0.5, 0.5, 0.1554], ["C", 0.6667, 0.8333, 0.1554], ["C", 0.5, 1.0, 0.1554], ["C", 0.6667, 0.3333, 0.1554], ["C", 0.8333, 0.6667, 0.1554], ["C", 0.8333, 0.1667, 0.1554], ["Si", 1.0, 0.5, 0.1913], ["Si", 0.1667, 0.8333, 0.1913], ["Si", 0.0, 0.0, 0.1913], ["Si", 0.1667, 0.3333, 0.1913], ["Si", 0.3333, 0.6667, 0.1913], ["Si", 0.3333, 0.1667, 0.1913], ["Si", 0.5, 0.5, 0.1913], ["Si", 0.6667, 0.8333, 0.1913], ["Si", 0.5, 1.0, 0.1913], ["Si", 0.6667, 0.3333, 0.1913], ["Si", 0.8333, 0.6667, 0.1913], ["Si", 0.8333, 0.1667, 0.1913], ["C", 0.1667, 0.6667, 0.2033], ["C", 0.3333, 0.0, 0.2033], ["C", 0.1667, 0.1667, 0.2033], ["C", 0.3333, 0.5, 0.2033], ["C", 0.5, 0.8333, 0.2033], ["C", 0.5, 0.3333, 0.2033], ["C", 0.6667, 0.6667, 0.2033], ["C", 0.8333, 0.0, 0.2033], ["C", 0.6667, 0.1667, 0.2033], ["C", 0.8333, 0.5, 0.2033], ["C", 0.0, 0.8333, 0.2033], ["C", 0.0, 0.3333, 0.2033], ["H", 0.1667, 0.6667, 0.2236], ["H", 0.3333, 0.0, 0.2236], ["H", 0.1667, 0.1667, 0.2236], ["H", 0.3333, 0.5, 0.2236], ["H", 0.5, 0.8333, 0.2236], ["H", 0.5, 0.3333, 0.2236], ["H", 0.6667, 0.6667, 0.2236], ["H", 0.8333, 0.0, 0.2236], ["H", 0.6667, 0.1667, 0.2236], ["H", 0.8333, 0.5, 0.2236], ["H", 0.0, 0.8333, 0.2236], ["H", 0.0, 0.3333, 0.2236], ["O", 0.1661, 0.8235, 0.5495], ["Sr", 0.7258, 0.6991, 0.5793], ["O", 0.5742, 0.9384, 0.8436], ["O", 0.4079, 0.7047, 0.8193], ["O", 0.8085, 0.9021, 0.6063], ["O", 0.7575, 0.5433, 0.8553], ["Sr", 0.8166, 0.052, 0.6396], ["O", 0.7148, 0.3556, 0.551], ["O", 0.1652, 0.894, 0.666], ["O", 0.2535, 0.1064, 0.775], ["O", 0.8224, 0.8971, 0.6732], ["O", 0.6305, 0.7121, 0.8612], ["O", 0.707, 0.795, 0.8094], ["Sr", 0.8948, 0.4785, 0.8846], ["Sr", 0.4805, 0.4262, 0.8673], ["Sr", 0.3344, 0.8027, 0.894], ["O", 0.4118, 0.4347, 0.6582], ["O", 0.6706, 0.8266, 0.5514], ["Sr", 0.7658, 0.0408, 0.7032], ["O", 0.0131, 0.7171, 0.5949], ["O", 0.2862, 0.9692, 0.9231], ["Sr", 0.0006, 0.3554, 0.937], ["O", 0.3964, 0.3377, 0.9077], ["O", 0.3454, 0.6865, 0.5545], ["Sr", 0.958, 0.844, 0.6352], ["Sr", 0.1449, 0.3776, 0.6502], ["Sr", 0.1958, 0.9888, 0.5796], ["Sr", 0.7734, 0.6813, 0.6937], ["Sr", 0.4652, 0.719, 0.6594], ["O", 0.1149, 0.5859, 0.9079], ["O", 0.5314, 0.1305, 0.6591], ["Sr", 0.5038, 0.6181, 0.7843], ["Al", 0.788, 0.7, 0.8728], ["O", 0.5187, 0.862, 0.6967], ["Al", 0.2175, 0.9285, 0.7791], ["O", 0.5521, 0.4858, 0.7099], ["O", 0.0414, 0.8176, 0.7929], ["Sr", 0.713, 0.5202, 0.7474], ["O", 0.3448, 0.939, 0.8035], ["Sr", 0.8854, 0.3551, 0.5822], ["O", 0.9133, 0.6167, 0.6647], ["Sr", 0.8967, 0.9145, 0.7621], ["O", 0.0159, 0.0063, 0.968], ["Al", 0.5917, 0.7876, 0.8337], ["O", 0.6558, 0.8359, 0.9674], ["O", 0.5889, 0.8652, 0.9106], ["Sr", 0.1588, 0.6127, 0.781], ["Sr", 0.0643, 0.0189, 0.6961], ["O", 0.1673, 0.3508, 0.9686], ["Sr", 0.5996, 0.945, 0.5792], ["O", 0.204, 0.6415, 0.6551], ["Sr", 0.7743, 0.9813, 0.8791], ["Sr", 0.3102, 0.4846, 0.5762], ["O", 0.7015, 0.1871, 0.6147], ["Sr", 0.195, 0.09, 0.8891], ["O", 0.8574, 0.6658, 0.5491], ["O", 0.1162, 0.4414, 0.607], ["O", 0.2676, 0.4365, 0.7021], ["O", 0.3904, 0.0771, 0.6106], ["Al", 0.324, 0.9902, 0.9555], ["Sr", 0.7675, 0.3528, 0.6554], ["O", 0.3202, 0.1928, 0.8467], ["O", 0.496, 0.885, 0.6253], ["Sr", 0.0466, 0.4159, 0.7151], ["Sr", 0.6571, 0.0717, 0.9368], ["O", 0.1774, 0.8485, 0.971], ["Al", 0.0115, 0.6784, 0.5624], ["O", 0.9031, 0.2628, 0.676], ["O", 0.348, 0.1546, 0.9694], ["O", 0.1402, 0.3126, 0.5521], ["Sr", 0.029, 0.6895, 0.9393], ["Sr", 0.8062, 0.6417, 0.8135], ["O", 0.0802, 0.1215, 0.6334], ["Sr", 0.9889, 0.1256, 0.5825], ["O", 0.317, 0.1973, 0.6964], ["Sr", 0.2395, 0.273, 0.7443], ["O", 0.6671, 0.7266, 0.7481], ["O", 0.0174, 0.5273, 0.551], ["O", 0.9691, 0.5487, 0.747], ["O", 0.3205, 0.6773, 0.9687], ["Sr", 0.3179, 0.1678, 0.6471], ["Al", 0.3953, 0.3879, 0.691], ["Sr", 0.2209, 0.7016, 0.6115], ["O", 0.2237, 0.828, 0.7528], ["O", 0.9883, 0.0996, 0.9104], ["Al", 0.5244, 0.0631, 0.6281], ["O", 0.8348, 0.1729, 0.9681], ["Al", 0.0718, 0.7224, 0.7326], ["O", 0.9878, 0.5048, 0.9688], ["Sr", 0.4465, 0.2186, 0.8068], ["Sr", 0.4411, 0.661, 0.7252], ["O", 0.2737, 0.5077, 0.7597], ["Sr", 0.5217, 0.261, 0.5761], ["Sr", 0.8382, 0.87, 0.9378], ["O", 0.9848, 0.1255, 0.7309], ["O", 0.9658, 0.8024, 0.7259], ["O", 0.0063, 0.9824, 0.5522], ["Sr", 0.1354, 0.9398, 0.8347], ["O", 0.518, 0.4958, 0.5548], ["O", 0.9394, 0.8689, 0.865], ["Sr", 0.2048, 0.2074, 0.9419], ["O", 0.2645, 0.8332, 0.8526], ["O", 0.5001, 0.4872, 0.9676], ["Al", 0.1028, 0.7055, 0.6719], ["O", 0.8253, 0.1532, 0.5541], ["Sr", 0.4601, 0.6485, 0.9406], ["Al", 0.3939, 0.8607, 0.8296], ["O", 0.4926, 0.0344, 0.5523], ["O", 0.4825, 0.004, 0.9692], ["O", 0.6068, 0.4569, 0.7885], ["O", 0.7912, 0.6489, 0.905], ["O", 0.8275, 0.6648, 0.9666], ["O", 0.3212, 0.1739, 0.5513], ["Sr", 0.3806, 0.9817, 0.695], ["O", 0.7653, 0.3165, 0.9173], ["Sr", 0.6285, 0.4315, 0.9337], ["O", 0.1426, 0.6926, 0.7043]]}, "structure_after_r2scan": {"lattice_angstrom": [[9.228, 5.328, 0.0], [-9.228, 5.328, 0.0], [0.0, 0.0, 52.637]], "sites_fractional": [["Si", 0.0039, 0.501, 0.5192], ["Si", 0.1701, 0.8329, 0.5186], ["Si", 0.0035, 0.9952, 0.5196], ["Si", 0.1543, 0.3211, 0.5212], ["Si", 0.3357, 0.6677, 0.523], ["Si", 0.3318, 0.1683, 0.5212], ["Si", 0.5005, 0.4963, 0.5228], ["Si", 0.6724, 0.835, 0.5213], ["Si", 0.4993, 0.0062, 0.5211], ["Si", 0.6757, 0.3388, 0.5212], ["Si", 0.8382, 0.6664, 0.518], ["Si", 0.8274, 0.1642, 0.5209], ["C", 0.1718, 0.6666, 0.5084], ["C", 0.3329, 0.002, 0.5086], ["C", 0.1665, 0.1649, 0.5082], ["C", 0.3304, 0.4957, 0.5113], ["C", 0.5024, 0.8355, 0.5105], ["C", 0.5032, 0.3335, 0.5099], ["C", 0.6669, 0.665, 0.5095], ["C", 0.8364, 0.0008, 0.5091], ["C", 0.6658, 0.1681, 0.5085], ["C", 0.8376, 0.5007, 0.5074], ["C", 0.0031, 0.8317, 0.5069], ["C", 0.9957, 0.331, 0.5087], ["Si", 0.168, 0.6665, 0.4726], ["Si", 0.3333, 0.0007, 0.4728], ["Si", 0.1668, 0.1665, 0.4727], ["Si", 0.3326, 0.499, 0.474], ["Si", 0.5004, 0.8338, 0.4736], ["Si", 0.5005, 0.3333, 0.4735], ["Si", 0.666, 0.666, 0.4731], ["Si", 0.8338, 0.0004, 0.473], ["Si", 0.6664, 0.167, 0.4729], ["Si", 0.8338, 0.4994, 0.4722], ["Si", 0.0008, 0.8333, 0.4719], ["Si", 0.9989, 0.3327, 0.4728], ["C", 0.1667, 0.5, 0.4609], ["C", 0.3333, 0.8333, 0.4609], ["C", 0.1667, 1.0, 0.4609], ["C", 0.3333, 0.3333, 0.4609], ["C", 0.5, 0.6667, 0.4609], ["C", 0.5, 0.1667, 0.4609], ["C", 0.6667, 0.5, 0.4609], ["C", 0.8333, 0.8333, 0.4609], ["C", 0.6667, 1.0, 0.4609], ["C", 0.8333, 0.3333, 0.4609], ["C", 0.0, 0.6667, 0.4609], ["C", 0.0, 0.1667, 0.4609], ["Si", 0.1667, 0.5, 0.425], ["Si", 0.3333, 0.8333, 0.425], ["Si", 0.1667, 1.0, 0.425], ["Si", 0.3333, 0.3333, 0.425], ["Si", 0.5, 0.6667, 0.425], ["Si", 0.5, 0.1667, 0.425], ["Si", 0.6667, 0.5, 0.425], ["Si", 0.8333, 0.8333, 0.425], ["Si", 0.6667, 1.0, 0.425], ["Si", 0.8333, 0.3333, 0.425], ["Si", 0.0, 0.6667, 0.425], ["Si", 0.0, 0.1667, 0.425], ["C", 0.1667, 0.6667, 0.413], ["C", 0.3333, 0.0, 0.413], ["C", 0.1667, 0.1667, 0.413], ["C", 0.3333, 0.5, 0.413], ["C", 0.5, 0.8333, 0.413], ["C", 0.5, 0.3333, 0.413], ["C", 0.6667, 0.6667, 0.413], ["C", 0.8333, 0.0, 0.413], ["C", 0.6667, 0.1667, 0.413], ["C", 0.8333, 0.5, 0.413], ["C", 0.0, 0.8333, 0.413], ["C", 0.0, 0.3333, 0.413], ["Si", 0.1667, 0.6667, 0.3771], ["Si", 0.3333, 0.0, 0.3771], ["Si", 0.1667, 0.1667, 0.3771], ["Si", 0.3333, 0.5, 0.3771], ["Si", 0.5, 0.8333, 0.3771], ["Si", 0.5, 0.3333, 0.3771], ["Si", 0.6667, 0.6667, 0.3771], ["Si", 0.8333, 0.0, 0.3771], ["Si", 0.6667, 0.1667, 0.3771], ["Si", 0.8333, 0.5, 0.3771], ["Si", 0.0, 0.8333, 0.3771], ["Si", 0.0, 0.3333, 0.3771], ["C", 1.0, 0.5, 0.3653], ["C", 0.1667, 0.8333, 0.3653], ["C", 0.0, 0.0, 0.3653], ["C", 0.1667, 0.3333, 0.3653], ["C", 0.3333, 0.6667, 0.3653], ["C", 0.3333, 0.1667, 0.3653], ["C", 0.5, 0.5, 0.3653], ["C", 0.6667, 0.8333, 0.3653], ["C", 0.5, 1.0, 0.3653], ["C", 0.6667, 0.3333, 0.3653], ["C", 0.8333, 0.6667, 0.3653], ["C", 0.8333, 0.1667, 0.3653], ["Si", 1.0, 0.5, 0.3293], ["Si", 0.1667, 0.8333, 0.3293], ["Si", 0.0, 0.0, 0.3293], ["Si", 0.1667, 0.3333, 0.3293], ["Si", 0.3333, 0.6667, 0.3293], ["Si", 0.3333, 0.1667, 0.3293], ["Si", 0.5, 0.5, 0.3293], ["Si", 0.6667, 0.8333, 0.3293], ["Si", 0.5, 1.0, 0.3293], ["Si", 0.6667, 0.3333, 0.3293], ["Si", 0.8333, 0.6667, 0.3293], ["Si", 0.8333, 0.1667, 0.3293], ["C", 0.1667, 0.6667, 0.3173], ["C", 0.3333, 0.0, 0.3173], ["C", 0.1667, 0.1667, 0.3173], ["C", 0.3333, 0.5, 0.3173], ["C", 0.5, 0.8333, 0.3173], ["C", 0.5, 0.3333, 0.3173], ["C", 0.6667, 0.6667, 0.3173], ["C", 0.8333, 0.0, 0.3173], ["C", 0.6667, 0.1667, 0.3173], ["C", 0.8333, 0.5, 0.3173], ["C", 0.0, 0.8333, 0.3173], ["C", 0.0, 0.3333, 0.3173], ["H", 0.1667, 0.6667, 0.297], ["H", 0.3333, 0.0, 0.297], ["H", 0.1667, 0.1667, 0.297], ["H", 0.3333, 0.5, 0.297], ["H", 0.5, 0.8333, 0.297], ["H", 0.5, 0.3333, 0.297], ["H", 0.6667, 0.6667, 0.297], ["H", 0.8333, 0.0, 0.297], ["H", 0.6667, 0.1667, 0.297], ["H", 0.8333, 0.5, 0.297], ["H", 0.0, 0.8333, 0.297], ["H", 0.0, 0.3333, 0.297], ["Si", 0.9988, 0.5001, 0.9999], ["Si", 0.1639, 0.8329, 0.002], ["Si", 0.9995, 0.9993, 0.9987], ["Si", 0.1685, 0.3389, 0.9988], ["Si", 0.3284, 0.6693, 0.9989], ["Si", 0.3333, 0.1639, 0.0001], ["Si", 0.5005, 0.5012, 0.9985], ["Si", 0.6632, 0.834, 0.9985], ["Si", 0.4961, 0.9979, 0.0008], ["Si", 0.6672, 0.3334, 0.0072], ["Si", 0.8304, 0.6675, 0.9981], ["Si", 0.8371, 0.1675, 0.999], ["C", 0.1631, 0.666, 0.0125], ["C", 0.3326, 0.0003, 0.0131], ["C", 0.168, 0.1687, 0.0107], ["C", 0.335, 0.5031, 0.0111], ["C", 0.4984, 0.834, 0.0117], ["C", 0.4986, 0.3328, 0.0116], ["C", 0.6654, 0.6674, 0.0109], ["C", 0.8325, 0.9994, 0.0111], ["C", 0.6668, 0.1652, 0.0116], ["C", 0.8323, 0.502, 0.012], ["C", 0.9965, 0.832, 0.0118], ["C", 0.0003, 0.3343, 0.0117], ["Si", 0.1663, 0.666, 0.0479], ["Si", 0.3326, 0.9995, 0.0483], ["Si", 0.1665, 0.1667, 0.0471], ["Si", 0.3339, 0.5013, 0.0471], ["Si", 0.4994, 0.8328, 0.0475], ["Si", 0.4989, 0.3334, 0.0484], ["Si", 0.6665, 0.6676, 0.047], ["Si", 0.8336, 0.9997, 0.0471], ["Si", 0.667, 0.1656, 0.0484], ["Si", 0.8339, 0.5014, 0.0484], ["Si", 0.9984, 0.833, 0.0475], ["Si", 0.0008, 0.3334, 0.0474], ["C", 0.1667, 0.5, 0.0597], ["C", 0.3333, 0.8333, 0.0597], ["C", 0.1667, 1.0, 0.0597], ["C", 0.3333, 0.3333, 0.0597], ["C", 0.5, 0.6667, 0.0597], ["C", 0.5, 0.1667, 0.0597], ["C", 0.6667, 0.5, 0.0597], ["C", 0.8333, 0.8333, 0.0597], ["C", 0.6667, 1.0, 0.0597], ["C", 0.8333, 0.3333, 0.0597], ["C", 0.0, 0.6667, 0.0597], ["C", 0.0, 0.1667, 0.0597], ["Si", 0.1667, 0.5, 0.0957], ["Si", 0.3333, 0.8333, 0.0957], ["Si", 0.1667, 1.0, 0.0957], ["Si", 0.3333, 0.3333, 0.0957], ["Si", 0.5, 0.6667, 0.0957], ["Si", 0.5, 0.1667, 0.0957], ["Si", 0.6667, 0.5, 0.0957], ["Si", 0.8333, 0.8333, 0.0957], ["Si", 0.6667, 1.0, 0.0957], ["Si", 0.8333, 0.3333, 0.0957], ["Si", 0.0, 0.6667, 0.0957], ["Si", 0.0, 0.1667, 0.0957], ["C", 0.1667, 0.6667, 0.1077], ["C", 0.3333, 0.0, 0.1077], ["C", 0.1667, 0.1667, 0.1077], ["C", 0.3333, 0.5, 0.1077], ["C", 0.5, 0.8333, 0.1077], ["C", 0.5, 0.3333, 0.1077], ["C", 0.6667, 0.6667, 0.1077], ["C", 0.8333, 0.0, 0.1077], ["C", 0.6667, 0.1667, 0.1077], ["C", 0.8333, 0.5, 0.1077], ["C", 0.0, 0.8333, 0.1077], ["C", 0.0, 0.3333, 0.1077], ["Si", 0.1667, 0.6667, 0.1435], ["Si", 0.3333, 0.0, 0.1435], ["Si", 0.1667, 0.1667, 0.1435], ["Si", 0.3333, 0.5, 0.1435], ["Si", 0.5, 0.8333, 0.1435], ["Si", 0.5, 0.3333, 0.1435], ["Si", 0.6667, 0.6667, 0.1435], ["Si", 0.8333, 0.0, 0.1435], ["Si", 0.6667, 0.1667, 0.1435], ["Si", 0.8333, 0.5, 0.1435], ["Si", 0.0, 0.8333, 0.1435], ["Si", 0.0, 0.3333, 0.1435], ["C", 1.0, 0.5, 0.1554], ["C", 0.1667, 0.8333, 0.1554], ["C", 0.0, 0.0, 0.1554], ["C", 0.1667, 0.3333, 0.1554], ["C", 0.3333, 0.6667, 0.1554], ["C", 0.3333, 0.1667, 0.1554], ["C", 0.5, 0.5, 0.1554], ["C", 0.6667, 0.8333, 0.1554], ["C", 0.5, 1.0, 0.1554], ["C", 0.6667, 0.3333, 0.1554], ["C", 0.8333, 0.6667, 0.1554], ["C", 0.8333, 0.1667, 0.1554], ["Si", 1.0, 0.5, 0.1913], ["Si", 0.1667, 0.8333, 0.1913], ["Si", 0.0, 0.0, 0.1913], ["Si", 0.1667, 0.3333, 0.1913], ["Si", 0.3333, 0.6667, 0.1913], ["Si", 0.3333, 0.1667, 0.1913], ["Si", 0.5, 0.5, 0.1913], ["Si", 0.6667, 0.8333, 0.1913], ["Si", 0.5, 1.0, 0.1913], ["Si", 0.6667, 0.3333, 0.1913], ["Si", 0.8333, 0.6667, 0.1913], ["Si", 0.8333, 0.1667, 0.1913], ["C", 0.1667, 0.6667, 0.2033], ["C", 0.3333, 0.0, 0.2033], ["C", 0.1667, 0.1667, 0.2033], ["C", 0.3333, 0.5, 0.2033], ["C", 0.5, 0.8333, 0.2033], ["C", 0.5, 0.3333, 0.2033], ["C", 0.6667, 0.6667, 0.2033], ["C", 0.8333, 0.0, 0.2033], ["C", 0.6667, 0.1667, 0.2033], ["C", 0.8333, 0.5, 0.2033], ["C", 0.0, 0.8333, 0.2033], ["C", 0.0, 0.3333, 0.2033], ["H", 0.1667, 0.6667, 0.2236], ["H", 0.3333, 0.0, 0.2236], ["H", 0.1667, 0.1667, 0.2236], ["H", 0.3333, 0.5, 0.2236], ["H", 0.5, 0.8333, 0.2236], ["H", 0.5, 0.3333, 0.2236], ["H", 0.6667, 0.6667, 0.2236], ["H", 0.8333, 0.0, 0.2236], ["H", 0.6667, 0.1667, 0.2236], ["H", 0.8333, 0.5, 0.2236], ["H", 0.0, 0.8333, 0.2236], ["H", 0.0, 0.3333, 0.2236], ["O", 0.1642, 0.8187, 0.5503], ["Sr", 0.7058, 0.6661, 0.5775], ["O", 0.5581, 0.9113, 0.8411], ["O", 0.3806, 0.6646, 0.8209], ["O", 0.7953, 0.8604, 0.6078], ["O", 0.7197, 0.4935, 0.8565], ["Sr", 0.7906, 0.0076, 0.64], ["O", 0.7038, 0.3576, 0.552], ["O", 0.1261, 0.8425, 0.6688], ["O", 0.246, 0.0746, 0.7758], ["O", 0.761, 0.8392, 0.6744], ["O", 0.6056, 0.6773, 0.8602], ["O", 0.6768, 0.7559, 0.8078], ["Sr", 0.8758, 0.4579, 0.8869], ["Sr", 0.4527, 0.3963, 0.867], ["Sr", 0.329, 0.7813, 0.8949], ["O", 0.3844, 0.3832, 0.6606], ["O", 0.6886, 0.8396, 0.5525], ["Sr", 0.7218, 0.9926, 0.7045], ["O", 0.0015, 0.6934, 0.5955], ["O", 0.2916, 0.9539, 0.9235], ["Sr", 0.9946, 0.3531, 0.9395], ["O", 0.3799, 0.3034, 0.9075], ["O", 0.3407, 0.6722, 0.5546], ["Sr", 0.9342, 0.7963, 0.6352], ["Sr", 0.1216, 0.3387, 0.6529], ["Sr", 0.177, 0.9828, 0.5794], ["Sr", 0.7373, 0.628, 0.6936], ["Sr", 0.4434, 0.6879, 0.6625], ["O", 0.1048, 0.5695, 0.9083], ["O", 0.5003, 0.0713, 0.6617], ["Sr", 0.4651, 0.5556, 0.7876], ["Al", 0.7572, 0.657, 0.8724], ["O", 0.4751, 0.8126, 0.7013], ["Al", 0.1922, 0.8918, 0.7787], ["O", 0.5194, 0.4329, 0.712], ["O", 0.0151, 0.7874, 0.7924], ["Sr", 0.6823, 0.4769, 0.7497], ["O", 0.3137, 0.8869, 0.8026], ["Sr", 0.8831, 0.3441, 0.5816], ["O", 0.8783, 0.5663, 0.6642], ["Sr", 0.848, 0.8587, 0.7638], ["O", 0.0044, 0.9975, 0.968], ["Al", 0.5699, 0.7558, 0.833], ["O", 0.6518, 0.832, 0.9675], ["O", 0.5823, 0.8428, 0.9099], ["Sr", 0.1397, 0.583, 0.7824], ["Sr", 0.0224, 0.9861, 0.6932], ["O", 0.1703, 0.3482, 0.968], ["Sr", 0.5314, 0.8769, 0.5773], ["O", 0.1792, 0.602, 0.6583], ["Sr", 0.7687, 0.9462, 0.8791], ["Sr", 0.2878, 0.4542, 0.5755], ["O", 0.6751, 0.1508, 0.6168], ["Sr", 0.2075, 0.0628, 0.8902], ["O", 0.8613, 0.6677, 0.549], ["O", 0.1068, 0.4168, 0.6092], ["O", 0.2307, 0.3785, 0.7041], ["O", 0.3618, 0.0279, 0.6123], ["Al", 0.3264, 0.9869, 0.956], ["Sr", 0.7333, 0.3002, 0.6576], ["O", 0.3052, 0.1644, 0.8458], ["O", 0.4729, 0.8397, 0.6261], ["Sr", 0.0126, 0.3651, 0.7183], ["Sr", 0.6547, 0.0479, 0.9379], ["O", 0.1765, 0.8499, 0.9711], ["Al", 0.0098, 0.6698, 0.5625], ["O", 0.8709, 0.2171, 0.6793], ["O", 0.3468, 0.1533, 0.9684], ["O", 0.1158, 0.289, 0.5516], ["Sr", 0.0322, 0.6851, 0.9407], ["Sr", 0.787, 0.6151, 0.8163], ["O", 0.0497, 0.074, 0.6449], ["Sr", 0.9142, 0.0622, 0.576], ["O", 0.282, 0.1438, 0.699], ["Sr", 0.1991, 0.217, 0.7456], ["O", 0.6201, 0.6664, 0.7513], ["O", 0.0137, 0.5182, 0.5511], ["O", 0.9364, 0.5024, 0.7507], ["O", 0.3175, 0.6782, 0.9687], ["Sr", 0.2924, 0.1162, 0.6502], ["Al", 0.3625, 0.3346, 0.6933], ["Sr", 0.197, 0.6715, 0.6153], ["O", 0.1897, 0.7896, 0.7518], ["O", 0.9839, 0.0497, 0.9076], ["Al", 0.4991, 0.0173, 0.6297], ["O", 0.8324, 0.1695, 0.9684], ["Al", 0.0283, 0.6715, 0.7345], ["O", 0.986, 0.5032, 0.9695], ["Sr", 0.4378, 0.1766, 0.8084], ["Sr", 0.4056, 0.6028, 0.7272], ["O", 0.2379, 0.4578, 0.7615], ["Sr", 0.5185, 0.2145, 0.5773], ["Sr", 0.8274, 0.8427, 0.9388], ["O", 0.9417, 0.0732, 0.7323], ["O", 0.9144, 0.7418, 0.7275], ["O", 0.0107, 0.9757, 0.5501], ["Sr", 0.1181, 0.9136, 0.8343], ["O", 0.5039, 0.4941, 0.5542], ["O", 0.9045, 0.8104, 0.8589], ["Sr", 0.183, 0.1855, 0.9419], ["O", 0.2545, 0.817, 0.8538], ["O", 0.5038, 0.4856, 0.9678], ["Al", 0.0647, 0.6535, 0.6739], ["O", 0.8091, 0.1576, 0.5519], ["Sr", 0.4519, 0.635, 0.9421], ["Al", 0.3721, 0.8256, 0.83], ["O", 0.4912, 0.0225, 0.5519], ["O", 0.4855, 0.0054, 0.9695], ["O", 0.5876, 0.4159, 0.7915], ["O", 0.7711, 0.6236, 0.9049], ["O", 0.8302, 0.661, 0.9672], ["O", 0.3243, 0.1703, 0.5524], ["Sr", 0.33, 0.9242, 0.6997], ["O", 0.7537, 0.2934, 0.9187], ["Sr", 0.6058, 0.3973, 0.9353], ["O", 0.0905, 0.631, 0.7063]]}, "definitions": "The barrier for holes is the channel's valence edge less the insulator's, and that for electrons is the insulator's conduction edge less the channel's. By our own rule, the glass's valence edge passes over one filled level for every 20 anions, which in oxides usually puts it 0.2 to 0.7 eV under the highest, and with nitrogen can put it further. Its conduction edge passes over up to as many empty levels that are spread over fewer than ten atoms.", "run_times": ["r²SCAN and HSE06 on the channel's crystal (8 atoms): 8 s on 16 vCPUs (Intel Xeon).", "melt, quench and vibrations of the glass with PET-MAD, 6 runs (105 atoms): 1,555 to 2,218 s each on 4 vCPUs (AMD EPYC).", "r²SCAN relaxation of the glass in the DFT code, 6 runs (105 atoms): 125 to 516 s each on 16 vCPUs (AMD EPYC, Intel Xeon).", "levels of the glass in the DFT code, once with HSE06 and twice with dielectric-dependent PBE0, 6 runs (105 atoms): 268 to 539 s each on 16 vCPUs (AMD EPYC, Intel Xeon).", "melt and quench of the insulator on the channel with PET-MAD, 10 runs (285 atoms): 1,040 to 2,829 s each on 16 vCPUs (AMD EPYC).", "r²SCAN relaxation of the stack in the DFT code, 10 runs (381 atoms): 298 to 1,256 s each on 16 vCPUs (Intel Xeon)."]}